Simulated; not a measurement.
{"formula": "Nb4Ni4Si7", "space_group": "I4/mmm", "property": "Bader charges", "method": {"name": "r²SCAN, with Bader's analysis of the density", "program": "our DFT code", "known_error": "In our tests on over 100 crystals, our DFT code's and VASP's mean charges of an element differed by 0.01 e in the median, and by about 0.3 e at most, in perchlorates, where our DFT code's match a calculation with all the electrons."}, "notes": ["Sites are numbered by element in the order of the structure's list, and are given only where an element's atoms differ by 0.05 e or more.", "A Bader charge is not an oxidation state: in a salt it's usually smaller, and in an alloy it also counts how the atoms share the space.", "Our own script averages the atoms' charges, and gives any maximum of the density on a bond between two like atoms of a non-metal or metalloid to those atoms.", "Electrons between the atoms, as in an electride, count as an atom's unless the density has a maximum there."], "structure": {"cell": {"a": 12.552, "c": 4.98}, "sites": [["Nb", "8h", 0.3649, 0.3649, 0], ["Nb", "8i", 0.1918, 0, 0], ["Ni", "16k", 0.148, 0.648, 0.25], ["Si", "4e", 0, 0, 0.2505], ["Si", "8h", 0.2084, 0.2084, 0], ["Si", "8i", 0.4068, 0, 0], ["Si", "8j", 0.2075, 0.5, 0]], "relaxed_in": "r²SCAN", "starting_structure": "a calculated one from the Materials Project"}, "values": {"mean_charges_e": {"Nb": 0.98, "Ni": -0.62, "Si": -0.2}, "charges_of_unlike_sites_e": {"Si1": -1.04, "Si2": -0.33, "Si3": 0.26, "Si4": -0.13}, "mean_basin_volumes_Å3": {"Nb": 14.0, "Ni": 11.6, "Si": 13.4}}, "ground_state": {"method": "r²SCAN", "program": "our DFT code", "energy_above_hull_meV_per_atom": 0, "magnetic_order": "none"}, "run_times": {"this_property": ["Our DFT code, r²SCAN single point with Bader charges (30 atoms, 320 k-points): 39 s on 16 vCPUs (AMD EPYC)."]}}